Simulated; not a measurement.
{"series": "Ions by the loss of Br from NiBrX, in the gas", "what_changes": "the ligand X", "about": "These values are gathered from the members' own records, and the series may have further members that aren't given here. A pair of members is compared in the methods that have both. The methods disagree on it if two put it in opposite orders, each by more than any stated margin, and it's otherwise too close to tell if one is within that margin. Signs are counted likewise. A percentage is null where the mean size is within the margin. Agreement between methods doesn't show that they're right.", "quantities": [{"quantity": "the threshold at 0 K of dissociative attachment, with the electron on what is lost, in eV", "methods_and_checks": ["A threshold is the least energy that an electron has to bring for the parts at rest, with no barrier or resonance calculated, and a negative one means that the step gives out energy. Single points in PySCF, in a triple-zeta basis with diffuse functions (quadruple zeta for CCSD(T)), on ωB97X-D3(BJ) structures, with a shared spin–orbit shift and, unless the value is vertical, zero-point energy. A member may never have been made. Each ion has the lowest form that any start reached. Other isomers weren't searched for, and may lie lower. Thresholds of attachment aren't checked against measurements."], "members": [{"member": "e⁻ + NiHBr → NiH + Br⁻ (X = H)", "note": "In the reference determinant of B2GP-PLYP-D3(BJ), NiH is a mixture of spins (⟨S²⟩ is 1.41, against 0.75 for a pure doublet), which makes B2GP-PLYP-D3(BJ) less sure.", "ωB97M-V": -0.48, "PBE0-D3(BJ)": -0.32, "r²SCAN-D4": -0.15, "B2GP-PLYP-D3(BJ)": -0.01, "CCSD(T)": -0.46}, {"member": "e⁻ + NiClBr → NiCl + Br⁻ (X = Cl)", "note": "In the reference determinant of B2GP-PLYP-D3(BJ), NiCl is a mixture of spins (⟨S²⟩ is 1.59, against 0.75 for a pure doublet), which makes B2GP-PLYP-D3(BJ) less sure. In ωB97M-V and B2GP-PLYP-D3(BJ), NiCl slid away from the electronic state that it started in.", "ωB97M-V": -0.13, "PBE0-D3(BJ)": 0.11, "r²SCAN-D4": 0.44, "B2GP-PLYP-D3(BJ)": 0.5, "CCSD(T)": 0.09}, {"member": "e⁻ + NiBr2 → NiBr + Br⁻ (X = Br)", "ωB97M-V": -0.22, "PBE0-D3(BJ)": 0.02, "r²SCAN-D4": 0.39, "B2GP-PLYP-D3(BJ)": -0.6, "CCSD(T)": -0.07}, {"member": "e⁻ + NiBr(NH2) → Ni(NH2) + Br⁻ (X = NH2, amido)", "note": "In the reference determinant of CCSD(T), Ni(NH2) is a mixture of spins (⟨S²⟩ is 1.24, against 0.75 for a pure doublet), which makes CCSD(T) and B2GP-PLYP-D3(BJ) less sure. In B2GP-PLYP-D3(BJ), Ni(NH2) slid away from the electronic state that it started in.", "ωB97M-V": 0.32, "PBE0-D3(BJ)": 0.47, "r²SCAN-D4": 0.57, "B2GP-PLYP-D3(BJ)": 0.86, "CCSD(T)": 0.36}], "agreement": {"margin": 0.05, "all methods": {"on_each_member's_sign": {"agree": 1, "disagree": 2, "too_close_to_tell": 1}, "on_each_pair's_order": {"agree": 4, "disagree": 1, "too_close_to_tell": 1}}, "PBE0-D3(BJ) against ωB97M-V": {"on_each_member's_sign": {"agree": 2, "disagree": 1, "too_close_to_tell": 1}, "on_each_pair's_order": {"agree": 6, "disagree": 0}, "mean_difference": 0.197, "mean_absolute_difference_as_percent_of_the_mean_size": 68.7, "mean_absolute_difference_in_changes_between_members_as_percent_of_their_mean_size": 14.1}, "r²SCAN-D4 against ωB97M-V": {"on_each_member's_sign": {"agree": 2, "disagree": 2}, "on_each_pair's_order": {"agree": 5, "disagree": 0, "too_close_to_tell": 1}, "mean_difference": 0.44, "mean_absolute_difference_as_percent_of_the_mean_size": 153.0, "mean_absolute_difference_in_changes_between_members_as_percent_of_their_mean_size": 53.0}, "B2GP-PLYP-D3(BJ) against ωB97M-V": {"on_each_member's_sign": {"agree": 2, "disagree": 1, "too_close_to_tell": 1}, "on_each_pair's_order": {"agree": 5, "disagree": 1}, "mean_difference": 0.315, "mean_absolute_difference_as_percent_of_the_mean_size": 175.7, "mean_absolute_difference_in_changes_between_members_as_percent_of_their_mean_size": 124.5}, "CCSD(T) against ωB97M-V": {"on_each_member's_sign": {"agree": 3, "disagree": 1}, "on_each_pair's_order": {"agree": 6, "disagree": 0}, "mean_difference": 0.107, "mean_absolute_difference_as_percent_of_the_mean_size": 37.4, "mean_absolute_difference_in_changes_between_members_as_percent_of_their_mean_size": 28.5}}}, {"quantity": "the threshold at 0 K of dissociative ionisation, in eV", "methods_and_checks": ["A threshold is the least energy that an electron has to bring for the parts at rest, with no barrier or resonance calculated, and a negative one means that the step gives out energy. Single points in PySCF, in a triple-zeta basis with diffuse functions (quadruple zeta for CCSD(T)), on ωB97X-D3(BJ) structures, with a shared spin–orbit shift and, unless the value is vertical, zero-point energy. A member may never have been made. Each ion has the lowest form that any start reached. Other isomers weren't searched for, and may lie lower. The check that follows covers only the members that are marked as within it. On 16 measured thresholds of dissociative ionisation (of halomethanes, three hydrides and three carbonyls), ωB97M-V is off by a mean of 0.25 eV (2.1%), which passes the limit of 3% that was set beforehand, as do its trends."], "members": [{"member": "e⁻ + NiHBr → NiH⁺ + Br + 2 e⁻ (X = H)", "ωB97M-V": 11.33, "PBE0-D3(BJ)": 11.44, "r²SCAN-D4": 11.72, "B2GP-PLYP-D3(BJ)": 11.36, "CCSD(T)": 11.39}, {"member": "e⁻ + NiClBr → NiCl⁺ + Br + 2 e⁻ (X = Cl)", "ωB97M-V": 12.31, "PBE0-D3(BJ)": 12.42, "r²SCAN-D4": 12.58, "B2GP-PLYP-D3(BJ)": 12.43, "CCSD(T)": 12.52}, {"member": "e⁻ + NiBr2 → NiBr⁺ + Br + 2 e⁻ (X = Br)", "note": "The methods disagree on the spin of NiBr⁺: the singlet is lower in B2GP-PLYP-D3(BJ), by up to 0.05 eV. The relaxed NiBr⁺ is taken as the triplet in every method.", "ωB97M-V": 12.02, "PBE0-D3(BJ)": 12.11, "r²SCAN-D4": 12.26, "B2GP-PLYP-D3(BJ)": 12.19, "CCSD(T)": 12.26}, {"member": "e⁻ + NiBr(NH2) → Ni(NH2)⁺ + Br + 2 e⁻ (X = NH2, amido)", "ωB97M-V": 11.13, "PBE0-D3(BJ)": 11.23, "r²SCAN-D4": 11.48, "B2GP-PLYP-D3(BJ)": 10.75, "CCSD(T)": 11.25}], "agreement": {"margin": 0.05, "all methods": {"on_each_member's_sign": {"agree": 4, "disagree": 0}, "on_each_pair's_order": {"agree": 6, "disagree": 0}}, "PBE0-D3(BJ) against ωB97M-V": {"on_each_member's_sign": {"agree": 4, "disagree": 0}, "on_each_pair's_order": {"agree": 6, "disagree": 0}, "mean_difference": 0.102, "mean_absolute_difference_as_percent_of_the_mean_size": 0.9, "mean_absolute_difference_in_changes_between_members_as_percent_of_their_mean_size": 1.7}, "r²SCAN-D4 against ωB97M-V": {"on_each_member's_sign": {"agree": 4, "disagree": 0}, "on_each_pair's_order": {"agree": 6, "disagree": 0}, "mean_difference": 0.312, "mean_absolute_difference_as_percent_of_the_mean_size": 2.7, "mean_absolute_difference_in_changes_between_members_as_percent_of_their_mean_size": 12.5}, "B2GP-PLYP-D3(BJ) against ωB97M-V": {"on_each_member's_sign": {"agree": 4, "disagree": 0}, "on_each_pair's_order": {"agree": 6, "disagree": 0}, "mean_difference": -0.015, "mean_absolute_difference_as_percent_of_the_mean_size": 1.5, "mean_absolute_difference_in_changes_between_members_as_percent_of_their_mean_size": 41.1}, "CCSD(T) against ωB97M-V": {"on_each_member's_sign": {"agree": 4, "disagree": 0}, "on_each_pair's_order": {"agree": 6, "disagree": 0}, "mean_difference": 0.157, "mean_absolute_difference_as_percent_of_the_mean_size": 1.3, "mean_absolute_difference_in_changes_between_members_as_percent_of_their_mean_size": 14.9}}}, {"quantity": "the threshold at 0 K of dissociative attachment, with the electron on what remains, in eV", "methods_and_checks": ["A threshold is the least energy that an electron has to bring for the parts at rest, with no barrier or resonance calculated, and a negative one means that the step gives out energy. Single points in PySCF, in a triple-zeta basis with diffuse functions (quadruple zeta for CCSD(T)), on ωB97X-D3(BJ) structures, with a shared spin–orbit shift and, unless the value is vertical, zero-point energy. A member may never have been made. Each ion has the lowest form that any start reached. Other isomers weren't searched for, and may lie lower. Thresholds of attachment aren't checked against measurements."], "members": [{"member": "e⁻ + NiHBr → NiH⁻ + Br (X = H)", "note": "The methods disagree on the spin of NiH⁻: the singlet is lower in B2GP-PLYP-D3(BJ), by up to 0.58 eV. The relaxed NiH⁻ is taken as the triplet in every method.", "ωB97M-V": 2.4, "PBE0-D3(BJ)": 2.47, "r²SCAN-D4": 2.57, "B2GP-PLYP-D3(BJ)": 2.84, "CCSD(T)": 2.37}, {"member": "e⁻ + NiClBr → NiCl⁻ + Br (X = Cl)", "note": "The methods disagree on the spin of NiCl⁻: the singlet is lower in B2GP-PLYP-D3(BJ), by up to 0.49 eV. The relaxed NiCl⁻ is taken as the triplet in every method.", "ωB97M-V": 1.76, "PBE0-D3(BJ)": 1.93, "r²SCAN-D4": 2.12, "B2GP-PLYP-D3(BJ)": 2.06, "CCSD(T)": 1.95}, {"member": "e⁻ + NiBr2 → NiBr⁻ + Br (X = Br)", "note": "The methods disagree on the spin of NiBr⁻: the singlet is lower in B2GP-PLYP-D3(BJ), by up to 0.55 eV. The relaxed NiBr⁻ is taken as the triplet in every method. In B2GP-PLYP-D3(BJ), NiBr⁻ slid away from the electronic state that it started in.", "ωB97M-V": 1.66, "PBE0-D3(BJ)": 1.84, "r²SCAN-D4": 2.06, "B2GP-PLYP-D3(BJ)": 2.01, "CCSD(T)": 1.85}, {"member": "e⁻ + NiBr(NH2) → Ni(NH2)⁻ + Br (X = NH2, amido)", "note": "The methods disagree on the spin of Ni(NH2)⁻: the singlet is lower in B2GP-PLYP-D3(BJ), by up to 0.45 eV. The relaxed Ni(NH2)⁻ is taken as the triplet in every method. In CCSD(T), Ni(NH2)⁻ slid away from the electronic state that it started in.", "ωB97M-V": 2.87, "PBE0-D3(BJ)": 2.95, "r²SCAN-D4": 3.06, "B2GP-PLYP-D3(BJ)": 3.05, "CCSD(T)": 2.93}], "agreement": {"margin": 0.05, "all methods": {"on_each_member's_sign": {"agree": 4, "disagree": 0}, "on_each_pair's_order": {"agree": 5, "disagree": 0, "too_close_to_tell": 1}}, "PBE0-D3(BJ) against ωB97M-V": {"on_each_member's_sign": {"agree": 4, "disagree": 0}, "on_each_pair's_order": {"agree": 6, "disagree": 0}, "mean_difference": 0.125, "mean_absolute_difference_as_percent_of_the_mean_size": 5.8, "mean_absolute_difference_in_changes_between_members_as_percent_of_their_mean_size": 9.8}, "r²SCAN-D4 against ωB97M-V": {"on_each_member's_sign": {"agree": 4, "disagree": 0}, "on_each_pair's_order": {"agree": 6, "disagree": 0}, "mean_difference": 0.28, "mean_absolute_difference_as_percent_of_the_mean_size": 12.9, "mean_absolute_difference_in_changes_between_members_as_percent_of_their_mean_size": 20.1}, "B2GP-PLYP-D3(BJ) against ωB97M-V": {"on_each_member's_sign": {"agree": 4, "disagree": 0}, "on_each_pair's_order": {"agree": 5, "disagree": 0, "too_close_to_tell": 1}, "mean_difference": 0.317, "mean_absolute_difference_as_percent_of_the_mean_size": 14.6, "mean_absolute_difference_in_changes_between_members_as_percent_of_their_mean_size": 19.4}, "CCSD(T) against ωB97M-V": {"on_each_member's_sign": {"agree": 4, "disagree": 0}, "on_each_pair's_order": {"agree": 6, "disagree": 0}, "mean_difference": 0.103, "mean_absolute_difference_as_percent_of_the_mean_size": 5.4, "mean_absolute_difference_in_changes_between_members_as_percent_of_their_mean_size": 18.5}}}]}